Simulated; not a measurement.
{"formula": "BaCu2SnS4", "space_group": "P3_121", "property": "point defect", "of": {"defect": "Cu on Sn's site"}, "method": {"name": "HSE06 supercell at one k-point, with the atoms held where r²SCAN left them after a search in PBEsol, and corrected for its size", "program": "VASP 6.6.1, with our DFT code for the band gap and the permittivities, and pydefect 0.10.1 for the correction"}, "notes": ["Charges from +3 to −3 were calculated, in a supercell of 72 atoms whose images lie 11.1 Å apart. There, at one mean-value k-point, away from Γ, VASP relaxed 22 defect structures with PBEsol, and then, with r²SCAN, the best at each charge that the defect held. A relaxation stops, often at its first step in the second functional, once it is predicted to gain under 4 meV more in the first or 8 meV in the second, and that gain is counted. One that runs out of steps may have up to 50 meV left. The size correction (after Kumagai and Oba) uses a static permittivity of 11.2 to 11.8 by axis.", "Each charge's spin was chosen at a k-point that splits degenerate levels, and in PBEsol unless another came close there, so a higher one may be the true one. Only the nearest neighbours are listed, so longer bonds may be left out.", "The remaining notes are on the crystal's structure and ground state.", "r²SCAN puts Cu's and Ag's filled d levels too high, so such a compound's gap is typically 0.6 to 1.1 eV too narrow, and can close."], "caution": "Some of these results are doubtful; see the notes after them.", "structure": {"cell": {"a": 6.389, "c": 15.718}, "sites": [["Ba", "3a", 0.4261, 0, "1/3"], ["Cu", "6c", 0.0635, 0.4321, 0.4214], ["Sn", "3b", 0.2945, 0, "5/6"], ["S", "6c", 0.0601, 0.5582, 0.0469], ["S", "6c", 0.1124, 0.7653, 0.502]], "relaxed_in": "r²SCAN", "starting_structure": "a calculated one from the Materials Project"}, "values": {"host_band_gap_eV": 1.6, "stable_charges": [1, -1, -2], "further_charges_may_be_stable": true, "transition_levels": [{"charges": "+1/-1", "above_valence_band_eV": 0.38, "below_conduction_band_eV": 1.22}, {"charges": "-1/-2", "above_valence_band_eV": 0.71, "below_conduction_band_eV": 0.89}]}, "ground_state": {"method": "r²SCAN", "program": "our DFT code", "energy_above_hull_meV_per_atom": 0, "magnetic_order": "none"}, "notes_on_the_results": {"notes": ["VASP then ran HSE06 on six of the defect's structures and on the perfect cell, with the atoms held. Those are the states that were stable in r²SCAN or might become so, with any other spin that lay lowest in PBEsol but that neither of the two could hold, and the hybrid hasn't tested any other charge. The valence-band top is the perfect cell's highest level, moved by r²SCAN's step from its k-point to the true top, and the gap of 1.6 eV is HSE06's by our DFT code. These values leave out spin–orbit coupling, which narrows the ground state's gap by 0.02 eV.", "As the Fermi level rises through the gap, the defect's charge goes from +1 to −1, then −2. (+1/−1) lies 0.38 eV above the valence-band top and 1.22 eV below the conduction-band bottom. It takes more than one electron at once, but there the charge 0 lies 0.01 eV higher, so near that a negative U isn't shown. (−1/−2) lies 0.71 eV above the valence-band top and 0.89 eV below the conduction-band bottom.", "Counting from the valence-band top, the study from r²SCAN's energies, in the same gap, has (0/−1) at 0.82 eV; (−1/−2) at 1.21 eV.", "At a charge of −2, with one unpaired electron and 49% of the atoms' spin on one Cu, it has 4 S at 2.30 to 2.35 Å, where Sn had 4 S at 2.43 Å. At a charge of −1, it has 4 S at 2.29 to 2.34 Å, where Sn had 4 S at 2.43 Å. At a charge of +1, it has 4 S at 2.19 to 2.33 Å, where Sn had 4 S at 2.43 Å, and 2 S atoms have moved 0.9 Å off their sites, and two S have formed a bond of 2.18 Å.", "Where Cu has a partly filled d or f shell, its levels are less sure, since its structures and spins come from semilocal functionals, and a hybrid too can misplace such a shell. Not every starting structure settled in the search for a distortion that traps a hole at a charge of −1, so a lower state at a charge of 0 may have been missed.", "The closed shell at a charge of −3 didn't come out stable, but may be, since in r²SCAN the size correction and the valence-band top's move to HSE06's come to over two thirds of its level's height.", "In r²SCAN another spin lay about as low at a charge of −1. The hybrid may not have been run with that spin, so such a charge may be more stable than it seems here."], "on_the_method": {"known_error": "This sort of defect wasn't checked systematically, but donors' levels deeper than 0.1 eV were 0.3 eV from measured ones on average, and anion vacancies' 0.5 eV."}}, "run_times": {"this_property": ["Our DFT code, HSE06 single point with band energies (24 atoms, 36 k-points, bands at 1 k-point): 5.0 min on 16 vCPUs (AMD EPYC).", "Our DFT code, r²SCAN single point with band energies (24 atoms, 50 k-points, bands at 4 k-points): 34 s on 4 vCPUs (AMD EPYC).", "Our DFT code, r²SCAN DFPT Γ-point phonons, permittivity and Born charges with their ground state (24 atoms, 72 k-points, further k-points of its own for the field's response): 6.9 min on 16 vCPUs (Intel Xeon 6975P-C).", "pydefect, finite-size charge corrections, 30 runs: 2 to 3 s each on 4 vCPUs (AMD EPYC), summing to 80 s.", "Its runs, timed or not, include those on the perfect crystal, and the semilocal search for the defect's structures."]}}